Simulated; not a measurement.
{"formula": "Cs(NH3)NH2", "space_group": "Pnma", "property": "Seebeck coefficient against doping and temperature", "of": {"carriers": "holes"}, "method": {"name": "Boltzmann equation at a constant relaxation time, on r²SCAN's bands with spin–orbit coupling", "program": "The DFT code and BoltzTraP2 26.3.1", "known_error": "In our only tests with gaps over 1 eV in r²SCAN, on three oxides and TiCoSb, whose gaps reach 2.2 eV, it fell short of all 14 measured coefficients, typically by a third. Our checks add no k-points between the lines that a note describes, so a value can occasionally be off by several times what they show, above all where many bands cross near an edge, as in a supercell."}, "notes": ["Each mass is that of one parabolic band with as many holes and the same conductivity or Seebeck coefficient.", "The values without an axis are for grains of all orientations side by side.", "While one sign of carrier conducts, the coefficient depends on how the relaxation time changes with energy, and not on its length. The second set of values has scattering in proportion to the density of states, which in doped crystals missed measurements by more, nearly always falling short, and sometimes had the wrong sign.", "Doping only moves the Fermi level in the static crystal's bands, which is crude at 10²¹ per cm³. Phonon drag and polarons are left out, and whether the crystal can be so doped or so heated isn't calculated.", "The remaining notes are on the crystal's structure and ground state.", "The gap in r²SCAN is typically 20 to 30% too narrow, by our tests."], "caution": "Some of these results are doubtful; see the notes after them.", "values": {"net_doping_per_cm3": [1e+18, 1e+19, 1e+20, 1e+21], "seebeck_coefficient_microvolt_per_K": {"300 K": [787, 589, 391, 194], "600 K": [825, 626, 428, 227], "900 K": [838, 640, 441, 240]}, "seebeck_coefficient_with_scattering_by_density_of_states_microvolt_per_K": {"300 K": [784, 586, 389, 203], "600 K": [830, 632, 433, 232], "900 K": [840, 641, 442, 240]}, "seebeck_coefficient_by_axis_microvolt_per_K": {"a": {"300 K": [808, 610, 412, 219], "600 K": [855, 657, 458, 258], "900 K": [863, 664, 466, 264]}, "b": {"300 K": [783, 585, 386, 190], "600 K": [820, 622, 423, 222], "900 K": [833, 635, 436, 234]}, "c": {"300 K": [791, 593, 394, 193], "600 K": [823, 624, 426, 224], "900 K": [838, 640, 441, 240]}}, "conductivity_over_relaxation_time_1e18_per_ohm_m_s": {"300 K": [0.0035, 0.035, 0.34, 3.2], "600 K": [0.0027, 0.027, 0.26, 2.5], "900 K": [0.0021, 0.021, 0.21, 2.0]}, "conductivity_over_relaxation_time_by_axis_1e18_per_ohm_m_s": {"a": {"300 K": [0.00095, 0.0095, 0.094, 0.91], "600 K": [0.0009, 0.009, 0.09, 0.9], "900 K": [0.00082, 0.0082, 0.082, 0.81]}, "b": {"300 K": [0.0069, 0.069, 0.68, 6.3], "600 K": [0.0051, 0.051, 0.5, 4.8], "900 K": [0.0039, 0.039, 0.39, 3.7]}, "c": {"300 K": [0.0026, 0.026, 0.26, 2.5], "600 K": [0.002, 0.02, 0.2, 1.9], "900 K": [0.0016, 0.016, 0.16, 1.5]}}, "fermi_level_below_the_valence_band_top_eV": {"300 K": [-0.18, -0.12, -0.06, 0.0], "600 K": [-0.41, -0.29, -0.17, -0.05], "900 K": [-0.65, -0.47, -0.29, -0.11]}, "conductivity_mass_in_electron_masses": {"300 K": [8.1, 8.1, 8.2, 8.8], "600 K": [11, 11, 11, 11], "900 K": [13, 13, 13, 14]}, "seebeck_mass_in_electron_masses": {"300 K": [9.7, 9.7, 9.7, 9.1], "600 K": [6.5, 6.5, 6.5, 6.0], "900 K": [4.8, 4.8, 4.8, 4.5]}, "highest_power_factor_over_relaxation_time_1e10_W_per_m_K2_s": {"300 K": 12, "600 K": 13, "900 K": 12}, "doping_at_that_power_factor_per_cm3": {"300 K": 1e+21, "600 K": 1e+21, "900 K": 1e+21}, "seebeck_coefficient_at_that_power_factor_microvolt_per_K": {"300 K": 194, "600 K": 227, "900 K": 240}, "gap_of_these_bands_eV": 3.14}, "structure": {"cell": {"a": 7.167, "b": 5.336, "c": 9.915}, "sites": [["Cs", "4c", 0.2205, 0.25, 0.071], ["N", "4c", 0.1426, 0.25, 0.376], ["N", "4c", 0.4945, 0.25, 0.7398], ["H", "4c", 0.1252, 0.25, 0.4784], ["H", "4c", 0.1362, 0.25, 0.756], ["H", "4c", 0.2849, 0.25, 0.3667], ["H", "8d", 0.0488, 0.5933, 0.2928]], "relaxed_in": "r²SCAN", "starting_structure": "a calculated one from the Materials Project"}, "ground_state": {"method": "r²SCAN", "program": "dft", "energy_above_hull_meV_per_atom": 0, "magnetic_order": "none"}, "notes_on_the_results": {"notes": ["The holes are so heavy that they may hop rather than move in bands, which the calculation assumes.", "The bands have a gap of 3.14 eV, against a gap of 3.14 eV without spin–orbit coupling.", "Within 0.3 eV of their top, the valence bands have maxima at the zone-boundary point k = (0.5, 0, 0) (one valley), at a point near k = (0.02, 0.29, 0) (2 valleys, 0.01 eV lower), at the zone-boundary point k = (0, 0, 0.5) (one valley, 0.02 eV lower), at Γ (one valley, 0.12 eV lower) and further off at other points. Here k is in the reciprocal axes of the conventional cell. Valleys with a barrier of under 15 meV between them count as one. Where two bands cross, the interpolation can make the crossing look like a valley.", "The sums count the calculated bands' states within 1.2 eV of the band edges, with BoltzTraP2's limit on the Fermi function's argument (fd._FD_XMAX) set to 60. For the second set, our script finds the mean squared velocity at each energy in bins of 0.005 meV, on up to eight randomly shifted k-meshes.", "BoltzTraP2 interpolated the bands from 289 k-points that symmetry leaves distinct, and misses further points near the edges by about 1 meV. The crystal's lattice planes lie up to 9.9 Å apart, so each k-point near a band edge was put on a line of 12 across the zone, at right angles to those planes. As a check, the sums were repeated with lines of half as many, and with a Fourier series that is smoother from one line to the next, each time with other random shifts. That changes the given tables of Seebeck coefficients and conductivities by 4% or less, with a coefficient's size taken as at least 86 μV/K and at most 500.", "The highest power factor is sought among the dopings of 10¹⁷ to 10²¹ per cm³ that give the coefficient the carriers' own sign, and leave the Fermi level within 0.5 eV of the gap. At 300, 600 and 900 K it is still rising at one of those limits.", "The remaining notes are on the crystal's structure and ground state.", "Learned potentials relaxed some other structures of this formula and put them higher, and DFT didn't calculate them, so one may still be lower."]}, "run_times": {"this_property": ["r²SCAN+SOC single point with band energies, 3 runs (32 atoms, 36 k-points): from 16 s (bands at 27 k-points) to 52 s (bands at 84 k-points) on 16 vCPUs, summing to 99 s.", "r²SCAN+SOC single point with band energies (32 atoms, 36 k-points, bands at 188 k-points): 2.2 min on 16 vCPUs (Intel Xeon).", "BoltzTraP2, band interpolation and Boltzmann transport, 3 runs (32 atoms, 6 bands): from 6 s (188 irreducible k-points) to 9 s (289 irreducible k-points) on 4 vCPUs (AMD EPYC), summing to 22 s.", "BoltzTraP2, band interpolation and search for valleys (32 atoms, 6 bands, 107 irreducible k-points): 3 s on 4 vCPUs (AMD EPYC).", "Together these used 63 vCPU-minutes."]}}